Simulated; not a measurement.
{"formula": "PdHBr4", "space_group": "C2/c", "property": "electric field gradients and quadrupole couplings", "method": {"name": "r²SCAN+rVV10", "program": "dft", "known_error": "In our tests on 74 crystals, none a known magnet or with a U, 83 quadrupole couplings lay typically 10% from the measured ones, but small ones can be far off, and in four salts with nearly degenerate d orbitals Fe's Mössbauer splittings were mostly 1.6 to 3 times too large."}, "notes": ["The gradients are for atoms at rest. Vzz is the tensor's principal value of largest size. A coupling is the size of eQVzz/h, for the isotope's tabulated quadrupole moment Q (Stone, IAEA, INDC(NDS)-0833, 2021). A site's number counts its element's sites in the structure's order.", "The gradients are those of the magnetic state, whose order, uneven filling of the orbitals or slight distortion can give a site a gradient or an asymmetry that the structure's symmetry forbids. Where it makes a site's atoms differ, the largest is given. An NQR line leaves out the hyperfine field of that order, which would split it.", "Our tests had no ²H.", "The remaining notes are on the crystal's structure and ground state.", "Without a U, r²SCAN+rVV10 can turn an insulating oxide or halide with moments into a metal.", "r²SCAN+rVV10 can give a metal moments that are too large, or that the real one lacks, and can choose the wrong order."], "caution": "Some of these results are doubtful; see the notes after them.", "values": {"sites": {"Pd": {"Vzz_1e21_V_per_m2": null}, "H": {"Vzz_1e21_V_per_m2": 0.49, "asymmetry": 0.08, "isotope": "2H", "quadrupole_coupling_size_MHz": 0.034, "highest_NQR_line_MHz": 0.026}, "Br1": {"Vzz_1e21_V_per_m2": -38.2, "asymmetry": 0.62, "Vzz_axis": "at 90° to the line to its nearest atom, an H", "isotope": "79Br", "quadrupole_coupling_size_MHz": 285, "highest_NQR_line_MHz": 152}, "Br2": {"Vzz_1e21_V_per_m2": -45.1, "asymmetry": 0.56, "Vzz_axis": "at 89° to its shortest bond (to Pd)", "isotope": "79Br", "quadrupole_coupling_size_MHz": 337, "highest_NQR_line_MHz": 177}}}, "structure": {"cell": {"a": 5.978, "b": 17.422, "c": 6.454, "beta": 97.56}, "sites": [["Pd", "4e", 0, 0.054, 0.25], ["H", "4e", 0, 0.6542, 0.25], ["Br", "8f", 0.2389, 0.1602, 0.1095], ["Br", "8f", 0.2409, 0.0513, 0.5931]], "relaxed_in": "r²SCAN+rVV10", "starting_structure": "a calculated one from the Alexandria database"}, "ground_state": {"method": "r²SCAN+rVV10", "program": "dft", "energy_above_hull_meV_per_atom": 79, "magnetic_order": "ferromagnetic", "kind_of_order_is_decided_in_this_method": false}, "notes_on_the_results": {"notes": ["In 10²¹ V/m², Vzz comes out as +6.53 (asymmetry 0.05) at Pd. That isn't given as a value, since it's what is left of large parts that cancel, on which our codes have disagreed.", "By Löwdin's projections, Br1's p orbital along the axis of Vzz holds 1.98 electrons, and the two across it 1.62 each on average; Br2's p orbital along the axis of Vzz holds 1.98 electrons, and the two across it 1.62 each on average. These counts move charge from anions to cations, so they compare only between sites with like neighbours, and to about 0.03 electron. In our tests such counts followed large changes of a gradient, but not always those of about 10%.", "At H, a coarser mesh of k-points may change the gradient by up to a quarter, or by 0.04 × 10²¹ V/m² where it is small.", "The remaining notes are on the crystal's structure and ground state.", "The magnetic order is undecided, since the lowest states are too close to rank with confidence."]}, "run_times": {"this_property": ["r²SCAN+rVV10 single point with electric field gradients, 2 runs (12 atoms, spin-polarised): 34 s (270 k-points) and 1.8 min (600 k-points) on 16 vCPUs (Intel Xeon).", "r²SCAN+rVV10 single point (12 atoms, 270 k-points, spin-polarised): 86 s on 16 vCPUs (Intel Xeon).", "Together these used 61 vCPU-minutes."]}}